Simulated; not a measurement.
{"material": "amorphous SiO₂/largely crystalline HfO₂ with an oxide layer of 50% Al and 50% Ti, at 3.6×10¹⁴ cations/cm²", "family": "thinner and thicker dipole layers between amorphous silica and largely crystalline hafnia", "design": {"dopant": "Al", "codopant": "Ti", "share": 50, "cations": 4}, "added_cations_1e14_per_cm2": {"Al": 1.81, "Ti": 1.81}, "method": "Learned potentials made this structure. NEP89 quenched the two films, and PET-MAD relaxed them, and then, with every mass set to 25 u, melted the middle of the stack at 5000 K, held it at 3200 K for 4.5 ps, cooled it to 1400 K in 9 ps and then to 100 K, and relaxed it. r²SCAN at 500 eV (PAW, Γ point, dipole correction) then relaxed it for up to 12 steps, towards 0.12 eV/Å. Atoms tagged 0 stayed where the potentials put them, and those tagged 2 moved as one body. The undoped stacks' and crystalline oxides' values were calculated beforehand in the DFT code, with the same PAW files. A threshold shift is the vacuum step of a blank, which is the same stack with a layer of HfO₂, less this stack's. The blank's layer has as many cations as this one. What HSE06 adds to the blank is taken from a blank with eight. No cell was tested for whether bonds still join the silica to the hafnia.", "check_against_measurements": "At this dose the method failed its check. With La, Al and Y, mean shifts from the blank were 0.165 V off, where predicting no shift gives 0.166, though the three came out in the measured order. From the stack with no layer, which wasn't the check's zero, they were 0.05 V off. The measured values were interpolated or scaled from other doses, and the other elements and quantities are unchecked at this one. Measured with Al alone, in other stacks: +40 mV for each 10¹⁴/cm² (Suarez-Segovia et al., IEEE Electron Device Letters), and +0.12 V for 0.56 nm of its oxide (Zheng et al., IEEE Transactions on Electron Devices, 2022). Measured with Ti alone, in other stacks: about +0.25 V for 1 nm of its oxide (Maeng et al., Applied Physics Letters 96, 082905, 2010).", "limits": "There is no silicon channel, gate metal or fixed charge, and the layer was put at the interface by hand. The potentials have no explicit long-range electrostatics. PET-MAD's energies favour large dipoles more than r²SCAN's do, so it probably exaggerates differences between layers. The slab's free faces can set its gap. The melt's height is fixed by an assumed volume for each oxide, which the added thickness mostly repeats.", "note": "This is one small glass. Its step scatters from glass to glass by 0.6 to 1.2 V, depending on the layer, so only the mean of many is a prediction. A state's shares are as the DFT code divides it among the atoms, and another division would give other shares.", "zero_of_the_shifts": "The blank only adds HfO₂ to HfO₂, which should shift nothing, yet its vacuum step lies 0.21 ± 0.05 V from that of the stack with no layer, for an unknown cause. So the zero of these shifts is unsure by about that much, and those from the blank were mostly more negative than the measured ones.", "threshold_shift_of_all_cells_V": {"mean": 0.027, "standard_error": 0.071, "cells": 127, "mean_from_the_stack_with_no_layer": 0.244}, "r2SCAN": {"vacuum_step_hafnia_less_silica_eV": -2.004, "slab_gap_eV": 4.316, "highest_filled_state_shares": {"O": 0.94, "Si": 0.03, "Hf": 0.0, "Al": 0.01, "Ti": 0.02}, "lowest_empty_state_shares": {"O": 0.23, "Si": 0.01, "Hf": 0.07, "Al": 0.0, "Ti": 0.68}, "threshold_shift_V": 0.649, "largest_force_left_eV_per_angstrom": 0.098, "dopants": {"Al": {"effective_coordination_number": 3.89, "oxygen_bond_angstrom": 1.768, "share_of_its_oxygens_on_Si": 0.57, "share_of_its_oxygens_on_Hf": 0.57}, "Ti": {"effective_coordination_number": 3.89, "oxygen_bond_angstrom": 1.802, "share_of_its_oxygens_on_Si": 0.75, "share_of_its_oxygens_on_Hf": 0.25}}, "Si_O_Si_bridges": 41, "oxygens_on_one_Si": 14, "O_O_bonds": 0}, "structure_from_the_learned_potentials": {"cell_angstrom": [10.5, 10.5, 28.0], "elements": "O O O O O O Si Si O Si Si O Si Si O O O Si O O O O O Si O Si O O O O O O Si O O Si Si Si O Si O O O O Si O O O Si O O Si Si Si O Si O O O Si O Si O O O Si O O O Si O O O Hf O Hf O O Hf O O O O O Hf Hf O O O O O O Hf O Hf O O O O Hf O O O O O O Hf Hf Hf Hf O O Hf O O O Hf Hf O O O Hf O O O Hf Hf Hf O Hf O O O Hf Hf O O Hf O O O O O Hf O O Al Al O Ti Ti O O O O", "tags": "01001011010111000000111110000110010111011001010100001110001000111111111121122112221212221211211211112221111212112222212221212222212112111211211111111111111", "positions_angstrom": [[6.141, 8.973, 7.535], [10.16, 4.676, 11.307], [9.391, 1.949, 9.295], [10.166, 5.298, 6.489], [0.905, 7.775, 10.087], [6.963, 2.756, 8.648], [8.324, 3.217, 9.437], [0.698, 9.51, 13.898], [1.742, 6.793, 5.717], [4.802, 8.539, 10.468], [8.683, 5.002, 7.095], [8.926, 0.464, 11.479], [8.979, 3.988, 12.179], [5.874, 7.036, 13.999], [5.403, 3.307, 6.69], [3.148, 7.397, 7.894], [1.824, 9.548, 8.218], [3.17, 6.574, 6.489], [3.683, 3.306, 8.668], [4.172, 9.455, 9.284], [6.438, 8.644, 10.638], [9.732, 2.666, 12.72], [9.0, 7.546, 11.218], [3.549, 3.522, 10.297], [4.476, 6.971, 10.313], [0.199, 6.823, 6.239], [8.494, 9.266, 6.811], [4.538, 7.1, 5.761], [6.724, 8.22, 5.24], [3.639, 2.131, 11.125], [1.617, 4.347, 13.186], [7.877, 6.436, 6.874], [0.592, 8.653, 8.805], [2.182, 4.365, 10.626], [10.077, 9.801, 9.288], [9.031, 0.421, 9.822], [0.127, 7.65, 11.492], [7.895, 0.632, 15.615], [7.638, 0.006, 9.049], [7.382, 7.452, 11.28], [9.162, 0.351, 16.689], [3.407, 5.007, 6.741], [8.854, 4.558, 8.669], [1.064, 6.512, 12.15], [5.357, 8.448, 6.178], [8.448, 4.86, 13.438], [4.016, 9.436, 6.52], [2.62, 1.79, 13.533], [8.147, 7.855, 6.029], [7.968, 3.675, 6.41], [6.979, 1.038, 6.702], [7.304, 10.127, 7.523], [4.039, 1.906, 12.701], [5.422, 5.692, 10.124], [8.208, 1.18, 14.123], [4.506, 4.257, 7.656], [0.11, 7.644, 7.641], [5.345, 5.358, 8.57], [6.872, 7.385, 12.798], [3.329, 9.028, 7.969], [9.567, 7.525, 5.261], [6.842, 2.643, 7.038], [7.949, 3.503, 11.0], [0.151, 0.518, 13.656], [3.94, 8.832, 11.809], [9.34, 1.131, 12.946], [4.79, 4.416, 10.857], [2.308, 9.473, 14.161], [6.936, 6.07, 10.549], [1.186, 4.955, 11.757], [0.33, 8.89, 12.459], [5.059, 8.364, 14.463], [10.322, 3.495, 22.758], [3.29, 8.885, 17.482], [6.639, 7.558, 18.542], [10.32, 10.185, 21.233], [5.07, 9.067, 20.946], [8.905, 2.963, 18.047], [5.009, 6.323, 18.616], [5.07, 6.345, 20.746], [5.071, 3.815, 20.936], [6.818, 3.496, 22.756], [3.198, 5.107, 19.119], [8.57, 9.07, 20.94], [5.219, 0.872, 18.58], [6.82, 4.934, 21.226], [10.323, 6.301, 22.698], [10.318, 1.052, 22.71], [7.059, 1.606, 16.655], [1.569, 9.065, 20.941], [1.601, 7.849, 17.044], [10.425, 8.832, 15.119], [1.569, 7.593, 22.33], [3.369, 10.314, 19.131], [3.119, 3.902, 17.469], [8.571, 3.82, 20.944], [10.304, 0.166, 18.994], [4.968, 5.754, 13.843], [6.945, 6.793, 15.244], [8.43, 1.097, 18.554], [5.078, 1.094, 20.749], [8.57, 6.348, 20.744], [3.317, 8.741, 22.76], [6.939, 10.32, 19.086], [3.297, 7.622, 19.012], [3.649, 2.051, 18.003], [6.966, 3.706, 17.477], [1.57, 2.346, 22.335], [8.554, 6.678, 18.583], [5.07, 7.594, 22.333], [1.564, 5.23, 17.067], [5.049, 4.589, 17.475], [10.322, 4.932, 21.227], [3.321, 6.299, 22.702], [1.575, 6.342, 20.744], [10.318, 8.743, 22.757], [3.32, 10.18, 21.232], [1.728, 1.056, 18.629], [6.819, 6.302, 22.701], [6.82, 8.744, 22.759], [8.571, 1.1, 20.749], [1.482, 6.574, 18.635], [1.572, 3.813, 20.94], [10.307, 7.788, 18.806], [3.321, 3.493, 22.757], [3.321, 4.931, 21.227], [8.569, 7.598, 22.328], [5.072, 2.348, 22.331], [3.323, 1.051, 22.701], [10.386, 4.05, 17.206], [1.566, 1.093, 20.752], [7.01, 5.141, 19.014], [4.646, 7.372, 16.9], [6.82, 10.186, 21.234], [6.48, 8.398, 16.612], [1.7, 10.332, 17.095], [3.42, 3.764, 15.416], [8.571, 2.347, 22.335], [5.054, 9.923, 17.141], [10.242, 5.256, 18.991], [6.825, 1.053, 22.709], [1.28, 2.904, 18.163], [6.522, 2.384, 18.904], [10.387, 9.091, 17.08], [8.534, 8.103, 17.1], [8.63, 5.182, 16.669], [5.007, 4.161, 14.539], [7.836, 5.245, 15.025], [4.772, 0.5, 13.034], [1.883, 3.15, 14.434], [3.971, 9.46, 13.448], [4.977, 3.04, 13.265], [0.458, 3.107, 15.534], [6.568, 4.067, 15.429], [7.151, 9.758, 15.388]]}, "structure_after_r2SCAN": {"cell_angstrom": [10.5, 10.5, 28.0], "elements": "O O O O O O Si Si O Si Si O Si Si O O O Si O O O O O Si O Si O O O O O O Si O O Si Si Si O Si O O O O Si O O O Si O O Si Si Si O Si O O O Si O Si O O O Si O O O Si O O O Hf O Hf O O Hf O O O O O Hf Hf O O O O O O Hf O Hf O O O O Hf O O O O O O Hf Hf Hf Hf O O Hf O O O Hf Hf O O O Hf O O O Hf Hf Hf O Hf O O O Hf Hf O O Hf O O O O O Hf O O Al Al O Ti Ti O O O O", "tags": "01001011010111000000111110000110010111011001010100001110001000111111111121122112221212221211211211112221111212112222212221212222212112111211211111111111111", "positions_angstrom": [[6.141, 8.973, 7.535], [10.14, 4.491, 11.323], [9.391, 1.949, 9.295], [10.166, 5.298, 6.489], [0.877, 7.753, 10.083], [6.963, 2.756, 8.648], [8.323, 3.212, 9.433], [0.7, 9.41, 13.906], [1.742, 6.793, 5.717], [4.777, 8.518, 10.47], [8.683, 5.002, 7.095], [8.94, 0.395, 11.458], [8.922, 3.875, 12.195], [5.844, 6.906, 14.0], [5.403, 3.307, 6.69], [3.148, 7.397, 7.894], [1.824, 9.548, 8.218], [3.17, 6.574, 6.489], [3.683, 3.306, 8.668], [4.172, 9.455, 9.284], [6.409, 8.616, 10.673], [9.607, 2.554, 12.814], [8.968, 7.502, 11.232], [3.528, 3.481, 10.287], [4.449, 6.952, 10.308], [0.199, 6.823, 6.239], [8.494, 9.266, 6.811], [4.538, 7.1, 5.761], [6.724, 8.22, 5.24], [3.625, 2.066, 11.08], [1.643, 4.227, 13.141], [7.877, 6.436, 6.874], [0.592, 8.653, 8.805], [2.147, 4.303, 10.584], [10.077, 9.801, 9.288], [9.034, 0.416, 9.809], [0.097, 7.585, 11.481], [7.877, 0.308, 15.582], [7.638, 0.006, 9.049], [7.349, 7.415, 11.308], [9.118, 0.02, 16.685], [3.407, 5.007, 6.741], [8.854, 4.558, 8.669], [0.988, 6.4, 12.116], [5.357, 8.448, 6.178], [8.4, 4.778, 13.431], [4.016, 9.436, 6.52], [2.635, 1.64, 13.463], [8.147, 7.855, 6.029], [7.968, 3.675, 6.41], [6.979, 1.038, 6.702], [7.304, 10.127, 7.523], [4.054, 1.785, 12.636], [5.389, 5.667, 10.131], [8.183, 0.846, 14.094], [4.506, 4.257, 7.656], [0.11, 7.644, 7.641], [5.345, 5.358, 8.57], [6.849, 7.338, 12.832], [3.329, 9.028, 7.969], [9.567, 7.525, 5.261], [6.842, 2.643, 7.038], [7.904, 3.451, 10.991], [0.17, 0.426, 13.658], [3.878, 8.79, 11.797], [9.328, 0.986, 12.948], [4.745, 4.395, 10.86], [2.308, 9.396, 14.18], [6.896, 6.036, 10.582], [1.155, 4.85, 11.731], [0.345, 8.8, 12.464], [4.963, 8.188, 14.46], [10.298, 3.02, 22.725], [3.263, 8.476, 17.441], [6.634, 7.136, 18.576], [10.296, 9.71, 21.2], [5.046, 8.592, 20.913], [8.878, 2.588, 18.005], [4.998, 5.909, 18.589], [5.045, 5.87, 20.714], [5.047, 3.34, 20.904], [6.794, 3.02, 22.723], [3.172, 4.668, 19.093], [8.546, 8.595, 20.907], [5.166, 0.485, 18.582], [6.796, 4.458, 21.194], [10.298, 5.826, 22.665], [10.294, 0.576, 22.677], [7.037, 1.33, 16.552], [1.545, 8.59, 20.908], [1.552, 7.476, 17.032], [10.438, 8.673, 15.104], [1.545, 7.118, 22.297], [3.33, 9.88, 19.107], [3.083, 3.507, 17.427], [8.547, 3.345, 20.911], [10.278, -0.261, 18.952], [4.966, 5.605, 13.814], [6.904, 6.6, 15.248], [8.387, 0.732, 18.539], [5.054, 0.619, 20.716], [8.546, 5.872, 20.711], [3.293, 8.266, 22.727], [6.908, 9.896, 19.007], [3.28, 7.197, 18.972], [3.601, 1.656, 17.998], [6.94, 3.324, 17.411], [1.546, 1.871, 22.302], [8.542, 6.265, 18.564], [5.045, 7.119, 22.3], [1.543, 4.859, 17.059], [5.016, 4.174, 17.472], [10.298, 4.456, 21.194], [3.296, 5.823, 22.669], [1.55, 5.867, 20.711], [10.294, 8.267, 22.724], [3.296, 9.704, 21.199], [1.708, 0.659, 18.598], [6.795, 5.826, 22.668], [6.796, 8.268, 22.726], [8.547, 0.625, 20.716], [1.453, 6.176, 18.62], [1.548, 3.338, 20.907], [10.287, 7.372, 18.814], [3.297, 3.017, 22.724], [3.297, 4.456, 21.194], [8.545, 7.122, 22.296], [5.048, 1.872, 22.298], [3.298, 0.575, 22.668], [10.356, 3.673, 17.174], [1.542, 0.618, 20.719], [6.982, 4.712, 18.995], [4.67, 7.008, 16.893], [6.796, 9.71, 21.201], [6.485, 8.108, 16.701], [1.692, 9.96, 17.073], [3.412, 3.543, 15.378], [8.546, 1.872, 22.302], [4.995, 9.58, 17.127], [10.228, 4.828, 18.976], [6.8, 0.578, 22.676], [1.237, 2.49, 18.081], [6.511, 1.962, 18.854], [10.362, 8.749, 17.087], [8.527, 7.755, 17.123], [8.601, 4.875, 16.668], [4.976, 4.011, 14.5], [7.783, 5.052, 15.033], [4.81, 0.396, 12.996], [1.87, 2.982, 14.361], [3.966, 9.375, 13.45], [4.973, 2.934, 13.195], [0.445, 2.855, 15.456], [6.525, 3.863, 15.398], [7.123, 9.432, 15.414]]}, "run_times": ["melt and quench of 2 cells with the learned potential PET-MAD, 64 runs (155 atoms): 1,878 to 4,129 s each on 4 vCPUs (AMD EPYC, Intel Xeon).", "r²SCAN relaxation, 128 runs (155 atoms): 105 to 705 s each on 16 vCPUs (AMD EPYC, Intel Xeon).", "HSE06 single point, 4 runs (155 atoms): 358 to 824 s each on 16 vCPUs (AMD EPYC, Intel Xeon)."]}